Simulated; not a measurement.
{"material": "amorphous Si₅₄Mg₂₆Ti₂₀ oxide", "family": "silicate glasses and oxynitrides", "design": {"base": "Si", "second": "Ti", "second_percent": 20, "third": "Mg", "third_percent": 26, "fourth": null, "fourth_percent": 0, "nitrogen": 0}, "nominal_atomic_percent": {"Mg": 9.49, "O": 63.5, "Si": 19.71, "Ti": 7.3}, "method": "One cell of this glass, which learned potentials quenched from the melt and DFT then relaxed. One cell's values scatter about the glass's. Springs kept the hot anions from pairing. So fast a quench leaves more disorder than a real glass has, and the composition may really crystallise or unmix. VASP then calculated the cells in r²SCAN+rVV10 at one k-point, without spin. A cell counts as relaxed if no force is over 0.15 eV/Å. A learned potential proposes how the ions follow a strain or a field, and directions in which it slides are pinned. That can leave one cell's modulus a fifth too high. The moduli are Voigt's averages, an upper bound. Neighbours are counted within 1.32 times the cation's usual distance to its three nearest anions, and their means are over the cations. The mean bond length averages each kind of bond's median. The formation energy is from the elements' crystals and molecules, whose runs had their own cutoff and k-meshes, with no correction. The electrons' responses are plain r²SCAN's. The spectrum is of independent electrons on a finer mesh, with the empty bands raised by HSE06's shift. Tauc's line is fitted where α is 30,000 to 200,000 per cm, and no gap is given where it ends well below the cells' lowest transitions. The index is at 633 nm, from ε∞ in a finite field, with that spectrum's dispersion.", "check_against_measurements": {"summary": "Against measurements on dense films and bulk glasses of oxides and oxynitrides, this method's mean error, and its root-mean-square error in a change, were: density 1% low and 5% (45 cases); Young's modulus 18% low and 21% (29 cases); index 1% high and 3% (34 cases); dielectric constant κ 3% low and 37% (76 cases); Tauc gap 13% low and 23% (31 cases, and 1 with no value). Over amorphous materials of all sorts, they were 1% high and 2% for 50 bond lengths, and 1% high and 13% for 53 coordination numbers. No formation energy or thermal conductivity was compared.", "properties": {"density": {"bar": "met", "least_change_taken_as_resolved": "12%"}, "Young's modulus": {"bar": "missed, with an error in a change of 21% (23% among films), against a bar of 11% and 64% for predicting no change", "least_change_taken_as_resolved": "26%"}, "refractive index": {"bar": "missed, with an error in a change of 4.1% among films, against a bar of 3.5% and 19% for predicting no change", "least_change_taken_as_resolved": "7%"}, "dielectric constant κ": {"bar": "missed, with an error in a change of 37% (45% among films), against a bar of 15% and 90% for predicting no change", "least_change_taken_as_resolved": "45%"}, "Tauc gap": {"bar": "missed, with an error in a change of 23%, against a bar of 9% and 39% for predicting no change", "least_change_taken_as_resolved": "26%"}, "mean bond length": {"bar": "missed, with an error in a change of 2.7% among films, against a bar of 2% and 22% for predicting no change", "least_change_taken_as_resolved": "4%"}, "mean coordination number": {"bar": "missed, with an error in a change of 13% (15% among films), against a bar of 10% and 69% for predicting no change", "least_change_taken_as_resolved": "17%"}}}, "atoms_in_the_cell": {"Mg": 10, "O": 64, "Si": 20, "Ti": 7}, "density_g_per_cm3": 2.835, "youngs_modulus_gpa": 79.917, "mean_coordination": 4.486, "mean_bond_length_angstrom": 1.812, "formation_energy_ev_per_atom": -3.017, "bulk_modulus_gpa": 65.923, "shear_modulus_gpa": 30.786, "failures": [], "structure_from_the_learned_potential": {"cubic_cell_side_angstrom": 10.85, "positions_angstrom": {"Mg": [[8.402, 5.749, 7.613], [9.889, 2.761, 8.947], [5.271, 7.071, 8.982], [0.746, 7.21, 2.855], [6.494, 0.184, 2.558], [10.241, 4.359, 4.088], [5.754, 3.374, 7.506], [4.794, 3.974, 4.004], [1.924, 7.476, 10.568], [7.656, 10.46, 5.127]], "O": [[8.058, 10.755, 9.533], [3.321, 10.368, 0.951], [9.087, 0.926, 4.928], [0.672, 4.872, 10.707], [1.379, 8.506, 1.335], [10.307, 2.562, 3.002], [6.138, 5.404, 4.592], [2.236, 4.667, 8.42], [6.911, 7.083, 7.685], [9.139, 1.334, 7.664], [0.978, 0.738, 5.344], [2.021, 3.843, 6.013], [5.192, 2.84, 5.576], [8.822, 8.231, 9.157], [4.162, 0.354, 9.343], [7.341, 4.327, 6.777], [5.725, 3.001, 2.631], [8.734, 5.752, 5.217], [0.101, 9.452, 8.25], [2.943, 4.757, 3.877], [4.639, 0.506, 6.68], [5.36, 8.351, 2.215], [3.443, 1.25, 4.439], [10.072, 5.721, 2.642], [7.226, 10.228, 7.073], [3.162, 6.26, 5.978], [0.675, 5.864, 4.79], [10.004, 0.128, 2.563], [7.622, 6.716, 2.562], [1.602, 3.024, 1.496], [2.673, 7.368, 3.566], [4.654, 8.783, 10.394], [2.954, 9.643, 5.147], [10.153, 8.42, 3.629], [0.928, 0.242, 0.625], [3.279, 4.119, 10.683], [8.17, 8.385, 5.501], [9.986, 7.201, 7.065], [7.968, 4.26, 1.665], [9.243, 9.01, 1.097], [3.443, 6.581, 9.763], [10.214, 3.24, 5.684], [6.574, 10.141, 0.796], [6.811, 7.812, 10.697], [9.155, 6.11, 0.281], [6.605, 1.797, 8.233], [0.685, 2.486, 7.854], [3.37, 2.445, 7.864], [5.527, 7.984, 5.001], [2.077, 8.27, 7.132], [4.768, 5.884, 2.547], [7.916, 1.659, 2.543], [7.944, 3.601, 4.15], [0.199, 7.028, 9.487], [7.866, 9.782, 3.281], [2.319, 9.265, 9.589], [9.569, 4.796, 8.887], [5.996, 0.466, 4.439], [4.984, 4.891, 8.637], [4.715, 8.403, 7.372], [1.779, 10.571, 3.049], [2.201, 5.761, 1.59], [10.101, 2.346, 10.825], [2.231, 0.102, 7.662]], "Si": [[2.111, 5.271, 5.258], [1.71, 9.497, 8.059], [3.623, 10.016, 10.267], [9.315, 1.36, 3.4], [1.797, 10.065, 1.53], [8.7, 5.724, 1.797], [4.873, 1.286, 5.249], [9.296, 9.466, 2.646], [7.675, 0.642, 8.115], [7.278, 3.195, 2.674], [2.252, 0.131, 4.537], [10.267, 5.636, 10.065], [2.013, 3.339, 7.546], [7.435, 4.709, 5.236], [1.95, 4.352, 0.711], [3.653, 0.853, 7.883], [3.209, 6.057, 2.866], [5.794, 8.726, 0.728], [3.544, 5.03, 9.338], [10.213, 8.032, 8.438]], "Ti": [[6.439, 8.433, 6.675], [3.508, 8.078, 5.898], [8.113, 9.247, 10.52], [9.549, 7.381, 5.221], [6.006, 7.035, 3.39], [0.205, 1.806, 1.268], [10.458, 1.682, 6.254]]}}, "structure_relaxed_by_dft": {"cubic_cell_side_angstrom": 10.822, "positions_angstrom": {"Mg": [[8.364, 5.756, 7.632], [9.85, 2.746, 8.942], [5.173, 7.033, 8.894], [0.765, 7.18, 2.878], [6.472, 0.212, 2.525], [10.248, 4.355, 4.093], [5.73, 3.383, 7.491], [4.798, 3.977, 3.984], [1.892, 7.462, 10.556], [7.623, 10.421, 5.1]], "O": [[8.023, 10.727, 9.516], [3.327, 10.317, 0.921], [9.055, 0.92, 4.929], [0.677, 4.898, 10.726], [1.393, 8.481, 1.366], [10.29, 2.575, 3.021], [6.139, 5.4, 4.592], [2.18, 4.634, 8.413], [6.842, 7.062, 7.673], [9.092, 1.339, 7.653], [0.967, 0.756, 5.321], [2.005, 3.8, 6.002], [5.195, 2.857, 5.561], [8.778, 8.197, 9.109], [4.181, 0.321, 9.297], [7.33, 4.33, 6.787], [5.704, 2.978, 2.615], [8.732, 5.719, 5.178], [0.101, 9.429, 8.196], [2.951, 4.742, 3.89], [4.642, 0.504, 6.637], [5.317, 8.289, 2.209], [3.431, 1.298, 4.422], [10.073, 5.708, 2.642], [7.205, 10.203, 7.054], [3.188, 6.211, 5.999], [0.699, 5.853, 4.784], [9.999, 0.138, 2.567], [7.639, 6.733, 2.576], [1.61, 3.018, 1.541], [2.723, 7.36, 3.631], [4.671, 8.719, 10.337], [2.962, 9.658, 5.094], [10.139, 8.405, 3.628], [0.93, 0.242, 0.587], [3.261, 4.109, 10.673], [8.113, 8.349, 5.465], [9.946, 7.167, 7.034], [7.951, 4.269, 1.678], [9.262, 8.985, 1.085], [3.384, 6.56, 9.735], [10.161, 3.251, 5.698], [6.547, 10.096, 0.8], [6.842, 7.763, 10.715], [9.13, 6.116, 0.283], [6.554, 1.794, 8.215], [0.665, 2.444, 7.849], [3.361, 2.431, 7.852], [5.496, 7.979, 4.978], [2.044, 8.245, 7.025], [4.786, 5.84, 2.563], [7.913, 1.658, 2.519], [7.904, 3.561, 4.156], [0.195, 7.018, 9.455], [7.849, 9.767, 3.253], [2.33, 9.204, 9.523], [9.551, 4.777, 8.875], [5.985, 0.477, 4.408], [4.929, 4.882, 8.592], [4.658, 8.401, 7.314], [1.776, 10.619, 3.009], [2.203, 5.759, 1.636], [10.092, 2.38, 0.011], [2.242, 0.091, 7.615]], "Si": [[2.122, 5.24, 5.274], [1.713, 9.456, 7.994], [3.635, 9.952, 10.21], [9.299, 1.367, 3.404], [1.802, 10.051, 1.51], [8.696, 5.724, 1.801], [4.867, 1.305, 5.221], [9.288, 9.448, 2.634], [7.633, 0.644, 8.101], [7.26, 3.184, 2.663], [2.247, 0.173, 4.507], [10.245, 5.629, 10.047], [1.99, 3.302, 7.536], [7.43, 4.684, 5.24], [1.945, 4.351, 0.751], [3.663, 0.839, 7.848], [3.233, 6.046, 2.891], [5.786, 8.669, 0.731], [3.497, 5.007, 9.315], [10.178, 8.014, 8.4]], "Ti": [[6.382, 8.424, 6.67], [3.474, 8.047, 5.787], [8.104, 9.213, 10.498], [9.511, 7.362, 5.194], [6.016, 7.018, 3.402], [0.224, 1.795, 1.291], [10.412, 1.681, 6.244]]}}, "run_times": ["melt and quench on the learned potential PET-MAD-S 1.6 (with VASP's single points, to correct its pressure), 6 runs (96 to 102 atoms): 3,695 to 6,715 s each on 4 vCPUs (AMD EPYC, Intel Xeon).", "r²SCAN+rVV10 relaxation in VASP, 6 runs (96 to 102 atoms): 386 to 1,273 s each on 16 vCPUs (AMD EPYC).", "r²SCAN response to a field in VASP, 4 runs (96 to 102 atoms): 1,032 to 2,192 s each on 16 vCPUs (AMD EPYC).", "r²SCAN+rVV10 force constants in VASP, 4 runs (96 to 102 atoms): 524 to 1,460 s each on 16 vCPUs (AMD EPYC, Intel Xeon).", "r²SCAN+rVV10 elastic constants in VASP, 5 runs (96 to 102 atoms): 750 to 1,443 s each on 16 vCPUs (AMD EPYC, Intel Xeon).", "HSE06 levels in VASP, 4 runs (96 to 102 atoms): 112 to 184 s each on 16 vCPUs (AMD EPYC, Intel Xeon).", "r²SCAN optical spectrum in VASP, 4 runs (96 to 102 atoms): 537 to 769 s each on 16 vCPUs (AMD EPYC).", "r²SCAN+rVV10 elastic constants in VASP, with no result: 742 s on 16 vCPUs (Intel Xeon)."]}